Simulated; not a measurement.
{"formula": "La5CoPb3", "space_group": "P6_3/mcm", "property": "Bader charges", "method": {"name": "r²SCAN, with Bader's analysis of the density", "program": "our DFT code", "known_error": "In our tests on over 100 crystals, our DFT code's and VASP's mean charges of an element differed by 0.01 e in the median, and by about 0.3 e at most, in perchlorates, where our DFT code's match a calculation with all the electrons."}, "notes": ["A Bader charge is not an oxidation state: in a salt it's usually smaller, and in an alloy it also counts how the atoms share the space.", "Our own script averages the atoms' charges, and gives any maximum of the density on a bond between two like atoms of a non-metal or metalloid to those atoms.", "Electrons between the atoms, as in an electride, count as an atom's unless the density has a maximum there.", "The values leave out spin–orbit coupling.", "The remaining notes are on the crystal's structure and ground state.", "r²SCAN puts the magnetic metals Cr, Fe and Co too low in energy beside many of their compounds, so one that has been made can seem unstable, most of all where that element is among its competing phases.", "r²SCAN can give a metal moments that are too large, or that the real one lacks, and can choose the wrong order."], "values": {"mean_charges_e": {"La": 1.29, "Co": -1.33, "Pb": -1.7}, "mean_basin_volumes_Å3": {"La": 26.4, "Co": 24.9, "Pb": 44.3}}, "structure": {"cell": {"a": 9.647, "c": 7.188}, "sites": [["La", "4d", "1/3", "2/3", 0], ["La", "6g", 0.2336, 0, 0.25], ["Co", "2b", 0, 0, 0], ["Pb", "6g", 0.5955, 0, 0.25]], "relaxed_in": "r²SCAN", "starting_structure": "a calculated one from the Materials Project"}, "ground_state": {"method": "r²SCAN", "program": "our DFT code", "energy_above_hull_meV_per_atom": 81, "magnetic_order": "ferrimagnetic"}, "run_times": {"this_property": ["Our DFT code, r²SCAN single point with Bader charges (18 atoms, 336 k-points, spin-polarised): 1.9 min on 16 vCPUs (AMD EPYC)."]}}